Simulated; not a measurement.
{"series": "Core levels after a step on bare Ru(0001): M(NMe₂)₄ dissociates at its bond to NMe₂", "what_changes": "the central atom M", "about": "These values are gathered from the members' own records, and the series may have further members that aren't given here. A pair of members is compared in the methods that have both. The methods disagree on it if two put it in opposite orders, each by more than any stated margin, and it's otherwise too close to tell if one is within that margin. Signs are counted likewise. A percentage is null where the mean size is within the margin. Agreement between methods doesn't show that they're right.", "quantities": [{"quantity": "N 1s binding energy from the Fermi level, in eV", "methods_and_checks": ["Plane-wave PAW DFT in VASP 6.6.1, as the difference of total energies with and without a core hole, corrected on a surface for the hole's periodic images. Each functional takes the same structure, which r²SCAN+rVV10 in our DFT code relaxed, mostly from a learned potential's proposal. Each element's binding energies are tied to one measured line, so the functionals' agreement on their size shows little, and it's their changes between members that test them. The runs have a frozen core, and on our test molecules r²SCAN's 2p shifts of Al, Si, P and S were on average 6 to 7% larger than all-electron PySCF's, by up to 0.6 eV, and some metals' were off by as large a share or more. A small shift whose initial- and final-state parts nearly cancel can be off by a larger one. A member with unlike atoms of an element gives the sort that its note names. Unless the quantity names an element, that atom can be of another element from one member to the next, as the one that binds comes first. Outside metals each face has its own zero, its vacuum level, so a change of binding energy between faces includes that of their potentials, and spectra wouldn't show it as it stands. Members can differ in their site and coverage, and their own records have the known errors."], "members": [{"member": "Hf", "note": "1s of N in C2H6N, bonded to 2 C, and to 2 Ru of the surface; its sort is unchecked against measurements", "r²SCAN": 398.44, "RPBE": 398.49, "PBEsol": 398.67}, {"member": "Ti", "note": "1s of N in C2H6N, bonded to 2 C, and to 2 Ru of the surface; its sort is unchecked against measurements", "r²SCAN": 398.42, "RPBE": 398.48, "PBEsol": 398.66}], "agreement": {"margin": 0.1, "all methods": {"on_each_member's_sign": {"agree": 2, "disagree": 0}, "on_each_pair's_order": {"agree": 0, "disagree": 0, "too_close_to_tell": 1}}, "RPBE against r²SCAN": {"on_each_member's_sign": {"agree": 2, "disagree": 0}, "on_each_pair's_order": {"agree": 0, "disagree": 0, "too_close_to_tell": 1}, "mean_difference": 0.055, "mean_absolute_difference_as_percent_of_the_mean_size": 0.0, "mean_absolute_difference_in_changes_between_members_as_percent_of_their_mean_size": null}, "PBEsol against r²SCAN": {"on_each_member's_sign": {"agree": 2, "disagree": 0}, "on_each_pair's_order": {"agree": 0, "disagree": 0, "too_close_to_tell": 1}, "mean_difference": 0.235, "mean_absolute_difference_as_percent_of_the_mean_size": 0.1, "mean_absolute_difference_in_changes_between_members_as_percent_of_their_mean_size": null}}}, {"quantity": "C 1s binding energy from the Fermi level, in eV", "methods_and_checks": ["Plane-wave PAW DFT in VASP 6.6.1, as the difference of total energies with and without a core hole, corrected on a surface for the hole's periodic images. Each functional takes the same structure, which r²SCAN+rVV10 in our DFT code relaxed, mostly from a learned potential's proposal. Each element's binding energies are tied to one measured line, so the functionals' agreement on their size shows little, and it's their changes between members that test them. The runs have a frozen core, and on our test molecules r²SCAN's 2p shifts of Al, Si, P and S were on average 6 to 7% larger than all-electron PySCF's, by up to 0.6 eV, and some metals' were off by as large a share or more. A small shift whose initial- and final-state parts nearly cancel can be off by a larger one. A member with unlike atoms of an element gives the sort that its note names. Unless the quantity names an element, that atom can be of another element from one member to the next, as the one that binds comes first. Outside metals each face has its own zero, its vacuum level, so a change of binding energy between faces includes that of their potentials, and spectra wouldn't show it as it stands. Members can differ in their site and coverage, and their own records have the known errors."], "members": [{"member": "Hf", "note": "1s of C in C2H6N, bonded to 3 H and N; its sort is unchecked against measurements", "r²SCAN": 285.28, "RPBE": 285.23, "PBEsol": 285.2}, {"member": "Ti", "note": "1s of C in C2H6N, bonded to 3 H and N; its sort is unchecked against measurements", "r²SCAN": 285.25, "RPBE": 285.21, "PBEsol": 285.17}], "agreement": {"margin": 0.1, "all methods": {"on_each_member's_sign": {"agree": 2, "disagree": 0}, "on_each_pair's_order": {"agree": 0, "disagree": 0, "too_close_to_tell": 1}}, "RPBE against r²SCAN": {"on_each_member's_sign": {"agree": 2, "disagree": 0}, "on_each_pair's_order": {"agree": 0, "disagree": 0, "too_close_to_tell": 1}, "mean_difference": -0.045, "mean_absolute_difference_as_percent_of_the_mean_size": 0.0, "mean_absolute_difference_in_changes_between_members_as_percent_of_their_mean_size": null}, "PBEsol against r²SCAN": {"on_each_member's_sign": {"agree": 2, "disagree": 0}, "on_each_pair's_order": {"agree": 0, "disagree": 0, "too_close_to_tell": 1}, "mean_difference": -0.08, "mean_absolute_difference_as_percent_of_the_mean_size": 0.0, "mean_absolute_difference_in_changes_between_members_as_percent_of_their_mean_size": null}}}, {"quantity": "shift from the substrate's own line, of a surface atom that the species has changed, in eV", "methods_and_checks": ["Plane-wave PAW DFT in VASP 6.6.1, as the difference of total energies with and without a core hole, corrected on a surface for the hole's periodic images. Each functional takes the same structure, which r²SCAN+rVV10 in our DFT code relaxed, mostly from a learned potential's proposal. Each element's binding energies are tied to one measured line, so the functionals' agreement on their size shows little, and it's their changes between members that test them. The runs have a frozen core, and on our test molecules r²SCAN's 2p shifts of Al, Si, P and S were on average 6 to 7% larger than all-electron PySCF's, by up to 0.6 eV, and some metals' were off by as large a share or more. A small shift whose initial- and final-state parts nearly cancel can be off by a larger one. A member with unlike atoms of an element gives the sort that its note names. Unless the quantity names an element, that atom can be of another element from one member to the next, as the one that binds comes first. Outside metals each face has its own zero, its vacuum level, so a change of binding energy between faces includes that of their potentials, and spectra wouldn't show it as it stands. Members can differ in their site and coverage, and their own records have the known errors."], "members": [{"member": "Hf", "note": "3d5/2 of surface Ru bonded to 9 Ru, and to N of the species; its sort is unchecked against measurements", "r²SCAN": -0.24, "RPBE": -0.23, "PBEsol": -0.2}, {"member": "Ti", "note": "3d5/2 of surface Ru bonded to 9 Ru, and to N of the species; its sort is unchecked against measurements", "r²SCAN": -0.24, "RPBE": -0.23, "PBEsol": -0.2}], "agreement": {"margin": 0.1, "all methods": {"on_each_member's_sign": {"agree": 2, "disagree": 0}, "on_each_pair's_order": {"agree": 0, "disagree": 0, "too_close_to_tell": 1}}, "RPBE against r²SCAN": {"on_each_member's_sign": {"agree": 2, "disagree": 0}, "on_each_pair's_order": {"agree": 0, "disagree": 0, "too_close_to_tell": 1}, "mean_difference": 0.01, "mean_absolute_difference_as_percent_of_the_mean_size": 4.2, "mean_absolute_difference_in_changes_between_members_as_percent_of_their_mean_size": null}, "PBEsol against r²SCAN": {"on_each_member's_sign": {"agree": 2, "disagree": 0}, "on_each_pair's_order": {"agree": 0, "disagree": 0, "too_close_to_tell": 1}, "mean_difference": 0.04, "mean_absolute_difference_as_percent_of_the_mean_size": 16.7, "mean_absolute_difference_in_changes_between_members_as_percent_of_their_mean_size": null}}}]}